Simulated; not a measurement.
{"formula": "CuCN2", "space_group": "Cmcm", "property": "magnetic ground state among collinear orders", "method": {"name": "r²SCAN", "program": "dft", "known_error": "On insulators without a U in our tests, it told rightly whether a magnet has a net moment or is an antiferromagnet in 124 of 135, missed measured ordered moments by 0.4 μB on average, and gave an order to 9 of 22 that really have none. Its competing phases and elements may have used one too. Put on one zero, their energies agreed within 0.13 meV per atom in nine of ten, but about one magnetic run in fifty ended in another state."}, "notes": ["The moments are spins alone, and a site's is that within a sphere whose radius is about 0.4 of its atom's shortest bond."], "caution": "Some of these results are doubtful; see the notes after them.", "values": {"magnetic_order": "antiferromagnetic", "kind_of_order_is_decided_in_this_method": true, "net_moment_μB_per_formula_unit": 0.0, "site_moments_μB": {"Cu": [0.45, -0.45]}, "list_of_orders": [{"order": "the ground state's order (spins opposed in none of the Cu–Cu pairs at 2.96 Å, all at 3.48 Å and all at 4.69 Å)", "energy_meV_per_magnetic_atom": -71}, {"order": "spins opposed in half of the Cu–Cu pairs at 2.96 Å, 3/4 at 3.48 Å and all at 4.69 Å", "energy_meV_per_magnetic_atom": -71}, {"order": "spins opposed in none of the Cu–Cu pairs at 2.96 Å, none at 3.48 Å and all at 4.69 Å", "energy_meV_per_magnetic_atom": -69}, {"order": "spins opposed in all of the Cu–Cu pairs at 2.96 Å, half at 3.48 Å and all at 4.69 Å", "energy_meV_per_magnetic_atom": -56}, {"order": "no moments", "energy_meV_per_magnetic_atom": 0}]}, "structure": {"cell": {"a": 2.971, "b": 6.276, "c": 9.409}, "sites": [["Cu", "4a", 0, 0, 0], ["C", "4c", 0, 0.3942, 0.25], ["N", "8f", 0, 0.3868, 0.1198]], "relaxed_in": "r²SCAN", "starting_structure": "a measured one from the Crystallography Open Database"}, "ground_state": {"method": "r²SCAN", "program": "dft", "energy_above_hull_meV_per_atom": 303}, "notes_on_the_results": {"notes": ["By their coarse meshes of k-points, the list's energies can be several meV off.", "Spins are parallel out to 2.97 Å, and opposed in all of the Cu–Cu pairs at 3.47 Å and in all at 4.70 Å. The spins form alternating (011) layers, 2.6 Å apart.", "This is the lowest state found from 14 collinear starts. The list's distances and energies, per Cu, are from rougher runs with fewer k-points, on the structure relaxed from parallel spins. With the two compared states relaxed and with the full k-points, this state lies 69 meV per Cu below the state without moments. The list leaves out further states, from −11.9 up. In the list, the state at 0 is a metal.", "By our own fit to the orders' energies, the Cu–Cu pairs at 2.96 Å favour opposed spins, yet this order has them parallel. So a non-collinear order, which this search leaves out, may be lower.", "Without a U, the gap in r²SCAN of a compound with moments on an open d shell can be several times too narrow."]}}